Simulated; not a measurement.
{"formula": "CuIn0.75B0.25S2", "space_group": "I-42d", "property": "random alloy", "of": {"alloy": "CuIn1-xBxS2", "x": 0.25}, "method": {"name": "r²SCAN on a special quasirandom cell of 128 atoms, at 0 K and without the entropy of mixing; the gap is HSE06's without spin–orbit coupling, self-consistent on one k-point, plus what a dense mesh adds in the end members, and with degenerate band edges averaged", "program": "The DFT code, and icet 4.0 for the arrangement", "known_error": "In our tests on 14 alloys of tetrahedral semiconductors, the gap (with spin–orbit coupling, where that was calculated) was on average 0.2 eV narrower than the measured one (mostly at low temperature); and outside the nitrides the bowing was on average 0.1 eV off, and usually too small."}, "notes": ["The gap with spin–orbit coupling is HSE06's, less the 0.02 eV that the coupling takes from the end members' gaps in r²SCAN, in proportion.", "The distances are means over each shared site's 4 nearest atoms."], "values": {"band_gap_eV": 1.6, "band_gap_with_spin_orbit_eV": 1.58, "gap_type": "direct", "valence_top_at": "Γ", "conduction_bottom_at": "Γ", "end_members_gaps_in_this_structure_eV": {"CuInS2": 1.2, "CuBS2": 2.76}, "mixing_energy_meV_per_atom": 47.8, "interaction_parameter_eV_per_shared_site": 1.019, "formation_energy_eV_per_atom": -0.544, "density_g_per_cm3": 4.64, "volume_Å3_per_atom": 19.35, "volume_above_vegards_law_percent": 0.5, "mean_nearest_neighbour_distances_Å": {"In–S": 2.48, "B–S": 1.99}}, "structure": {"cell": {"a": 5.394, "c": 10.644}, "sites": [["Cu", "4a", 0, 0, 0], [{"In": 0.75, "B": 0.25}, "4b", 0, 0, 0.5], ["S", "8d", 0.2435, 0.25, 0.125]], "relaxed_in": "r²SCAN", "starting_structure": "one between the relaxed CuInS2 and CuBS2, both begun in the structure of CuInS2, which is a measured one from the Crystallography Open Database"}, "ground_state": {"method": "r²SCAN", "program": "dft", "energy_above_hull_meV_per_atom": 48}, "notes_on_the_results": {"notes": ["The structure is the supercell's average, in CuInS2's symmetry, and the atoms lie up to 0.64 Å from its sites. A learned potential took the relaxation's first steps, and DFT finished it.", "The formation energy is relative to fcc Cu, α-rhombohedral B, tetragonal In and orthorhombic S₈."]}, "run_times": {"this_property": ["r²SCAN single point, 5 runs (8 atoms): from 5 s (75 k-points, light settings) to 11 s (256 k-points) on 4 vCPUs (AMD EPYC), summing to 42 s.", "r²SCAN relaxation (8 atoms, 147 k-points, 5 steps): 15 s on 4 vCPUs (AMD EPYC).", "r²SCAN single point with band energies, 2 runs (8 atoms, 147 k-points): 6 s (bands at 3 k-points) and 14 s (bands at 90 k-points) on 4 vCPUs (AMD EPYC).", "The learned potential PET-MAD, first guess at the structure, which DFT may not use (8 atoms): 11 s on 4 vCPUs (Intel Xeon).", "r²SCAN single point, 5 runs (8 atoms): from 10 s (75 k-points, spin-polarised) to 15 s (128 k-points) on 4 vCPUs (Intel Xeon), summing to 57 s.", "r²SCAN relaxation, 3 runs (8 atoms, 75 k-points): from 7 s (2 steps) to 12 s (6 steps) on 4 vCPUs (Intel Xeon), summing to 29 s.", "r²SCAN relaxation (128 atoms, 2×2×2 k-mesh, 8 steps): 5.0 min on 16 vCPUs (Intel Xeon).", "r²SCAN single point with band energies, 4 runs (8 atoms): from 6 s (75 k-points, bands at 3 k-points) to 11 s (75 k-points, bands at 61 k-points) on 4 vCPUs (Intel Xeon), summing to 31 s.", "r²SCAN single point with band energies (128 atoms, 1 k-point, bands at 1 k-point): 40 s on 16 vCPUs (Intel Xeon).", "The learned potential PET-MAD, relaxations of the shaken end members, with the choice of their supercell (128 atoms): 1.9 min on 4 vCPUs (AMD EPYC).", "HSE06 single point with band energies, 4 runs (8 atoms, bands at 2 k-points): from 13 s (16 k-points) to 44 s (5×5×5 k-mesh) on 16 vCPUs (Intel Xeon), summing to 95 s.", "icet and the learned potential PET-MAD, search for a special quasirandom structure, and its relaxation to start DFT from (128 atoms): 2.8 min on 4 vCPUs (AMD EPYC).", "r²SCAN+SOC single point with band energies, 2 runs (8 atoms, 16 k-points, bands at 2 k-points): 11 to 17 s each on 4 vCPUs (Intel Xeon).", "HSE06 single point with unfolded bands (128 atoms, 1 k-point, bands at 1 k-point): 26 min on 32 vCPUs (Intel Xeon).", "Together these used 16 vCPU-hours.", "Its runs, timed or not, include those on its pure end members."]}}